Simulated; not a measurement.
{"formula": "LiBiF4", "space_group": "I4_1/a", "property": "large polarons", "method": {"name": "r²SCAN, by Fröhlich's model and Feynman's solution of it, from the band masses, the Born charges and the vibrations at Γ", "program": "dft", "known_error": "In our tests on six simple semiconductors and halides, the electrons' coupling lay within 20% of the value that follows from measurements in five (listed by Devreese, arXiv:cond-mat/0004497) and was half of it in CuCl (whose measured phonon we took from memory), and holes, edges of d or f bands and compounds of Pb, Bi or Po weren't tested."}, "notes": ["Spin–orbit coupling is left out. Where an edge is made of the levels of Bi, other than s levels, it can change that carrier's mass severalfold, and the other values change with the mass.", "Masses are in electron masses, at the polar phonons' energy from each band edge, and α is the Fröhlich coupling. The model leaves out short-range forces, which can trap a carrier whatever its α.", "Here k is in the reciprocal vectors of the cell that is given.", "The remaining notes are on the crystal's structure and ground state.", "Without spin–orbit coupling, the gap in r²SCAN of a compound of Pb, Bi or Po can be far wider than the real one, as it is in PbTe and Bi₂Te₃.", "With spin–orbit coupling a gap in r²SCAN is usually too narrow, so it needn't be nearer the real one than the gap without."], "caution": "Some of these results are doubtful; see the notes after them.", "structure": {"origin_choice": 2, "cell": {"a": 5.264, "c": 11.239}, "sites": [["Li", "4a", 0, 0.25, 0.125], ["Bi", "4b", 0, 0.25, 0.625], ["F", "16f", 0.158, 0.0243, 0.795]], "relaxed_in": "r²SCAN", "starting_structure": "a measured one from the Crystallography Open Database"}, "values": {"electron_frohlich_coupling": 6.67, "electron_polaron_binding_meV": null, "electron_polaron_mass_m_e": null, "hole_frohlich_coupling": 10.8, "hole_polaron_binding_meV": null, "hole_polaron_mass_m_e": null, "mean_longitudinal_polar_phonon_meV": 51}, "ground_state": {"method": "r²SCAN", "program": "dft", "energy_above_hull_meV_per_atom": 0, "magnetic_order": "none"}, "notes_on_the_results": {"notes": ["ε∞ is 2.77 and ε₀ is 18.8, and 1/ε∞ − 1/ε₀, as a mean over directions, is 0.304. The longitudinal polar modes that screen most lie between 32 and 68 meV.", "Electrons, at a point near k = (0.56, 0.03, 0): the conductivity mass is 1.6, and α uses ⟨√m⟩² = 1.7. Summed over the polar modes, α is 6.67, and with a mean phonon of 51 meV the length √(ħ/2mω) is 6.5 Å. The polaron is bound by 390 meV, and its mass is 31. With the band's anisotropy, the coupling is taken to add to the polaron's mass as α = 7.39 would in a round band. By direction and band, the masses run from about 1.1 to 4.7 or more, so one mass stands for them only roughly. The polaron's binding and mass count as no value, since so strongly coupled a carrier may well trap itself and hop, which a large polaron's model doesn't describe.", "Holes, at Γ: the conductivity mass is 4.2, and α uses ⟨√m⟩² = 4.6. Summed over the polar modes, α is 10.84, and with a mean phonon of 51 meV the length √(ħ/2mω) is 4.0 Å. The polaron is bound by 785 meV, and its mass is 1300. With the band's anisotropy, the coupling is taken to add to the polaron's mass as α = 12.25 would in a round band. By direction and band, the masses run from about 2.3 to 7.4 or more, so one mass stands for them only roughly. The polaron's binding and mass count as no value, since so strongly coupled a carrier may well trap itself and hop, which a large polaron's model doesn't describe.", "The remaining notes are on the crystal's structure and ground state.", "Learned potentials relaxed some other structures of this formula and put them higher, and DFT didn't calculate them, so one may still be lower."]}, "run_times": {"this_property": ["r²SCAN DFPT Γ-point phonons, permittivity and Born charges with their ground state (12 atoms, 75 k-points, further k-points of its own for the field's response): 15 s on 16 vCPUs (AMD EPYC).", "r²SCAN single point with band energies (12 atoms, 75 k-points, bands at 197 k-points): 10 s on 16 vCPUs (AMD EPYC).", "r²SCAN single point with band energies (12 atoms, 75 k-points, bands at 49 k-points): 10 s on 4 vCPUs (AMD EPYC).", "Together these used 7.3 vCPU-minutes."]}}